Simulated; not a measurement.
{"fragment": "cyclo[CCCHCH(O)CHCH]", "formula": "C6H4O", "face": "Ru(10-15)", "about": "Part of a network of reactions for the thermal atomic layer deposition of Ru on itself. The slab was cut from the crystal at rev-vdW-DF2's lattice (a = 2.711, c = 4.276 Å), and is 7.2 Å thick, with its lowest 50% of atoms held. It has narrow (0001) terraces, between steps of both close-packed sorts. In rev-vdW-DF2's tests of this slab with Cl, CO and an adatom, a finer k-mesh than the energies' moved an energy of adsorption by up to 0.01 eV (0.6%), a wider cell (where the site was the same) by 0.01 eV (0.6%), and more held layers by 0.13 eV (7.0%), where the percentages are of those energies' mean size.", "method": "Plane-wave PAW DFT. rev-vdW-DF2 made the structures and vibrations, from starts that learned potentials proposed, and r²SCAN+rVV10, optB88-vdW and RPBE are single points on those structures. optB88-vdW is close kin to rev-vdW-DF2, so their agreement shows little, and RPBE has no dispersion, so it binds large fragments too weakly. A star marks what is adsorbed. Each fragment is alone in its cell on a clean face, where a film that grows is crowded and rough. Energies are electronic, with no zero-point energy unless they say so. The slab is Ru80, with its lowest 40 atoms held, in a cell of 1.35 nm² by 22.5 Å, with a dipole correction. Its k-mesh is 2×2 shifted for structures and 3×3 for energies, which are extrapolated from a Gaussian smearing of 0.2 eV. Each energy had a search for lower electronic states. rev-vdW-DF2's also tested for a magnet, and the other methods have spin only where it found one. Free molecules and solids were relaxed in rev-vdW-DF2 too, in cells and meshes of their own, and each method has one cutoff for them and the slab. Atoms count as bonded within 1.22 times the sum of their covalent radii plus 0.1 Å, and hollows of different stacking aren't told apart. Wavenumbers are with the slab held still, so by the reduced mass the stretch of a bond to one of its atoms is too low, by up to about half where that atom is much the lighter.", "search": "The learned potential PET-MAD relaxed 112 starts, which were made by docking it at random sites. It then tried 96 changes to the lowest. Another learned potential relaxed 144 more starts. DFT relaxed 5 of the proposed structures.", "known_errors": ["Against 9 binding energies of H, O and small molecules on Ru, Rh and Ir, derived from measurements, the mean absolute error was 0.33 eV (29% of the mean size) in rev-vdW-DF2, 0.49 (43%) in r²SCAN+rVV10, 0.33 (29%) in optB88-vdW and 0.29 (25%) in RPBE. In rev-vdW-DF2, all of them were too strong. RPBE's error is mostly that of NH₃ and two alkanes, which it binds too weakly or not at all. In rev-vdW-DF2, 7 differences between them of over 0.2 eV (0.61 on average) were 25% off, and 100% had the right sign. So rev-vdW-DF2 missed our pass mark (0.2 eV and 25%, with differences under 50% off and 85% right in sign). Trends between faces are barely tested. No measured case had a halogen, a precursor or a large ligand, or was on Mo or a compound.", "A random 75 early fragments were searched again, about three times as hard and from another seed. In rev-vdW-DF2 that found a state over 0.1 eV lower (3% of a mean formation energy) in 6 of them, by at most 0.8 eV. The larger ones among them had had about 50 to 65 starts on PET-MAD, where later ones have 112."], "first_starts_that_became_something_else_on_PET-MAD": {"cyclo[C(O)CHCCCHCH]* + H*": 22, "CHCHCCCHCHO*": 3, "[C]1[C][CH]2[O][CH]2[CH][CH]1*": 2, "cyclo[CCCHCHCHCH]* + O*": 2, "others": 6}, "formation_energy_eV": {"reaction": "H2O(g) + 6 CH4(g) → cyclo[CCCHCH(O)CHCH]* + 11 H2(g)", "rev-vdW-DF2": 5.56, "r²SCAN+rVV10": 6.26, "optB88-vdW": 5.72, "RPBE": 8.39, "range": "2.83 eV, 44% of their mean size (0.70 eV without RPBE)", "signs": "agree"}, "in_rev-vdW-DF2": {"bonded": "O to 2 Ru; C to 1 Ru (×3); C to 3 Ru; C to 2 Ru", "bonds_to_the_slab_Å": {"O1–Ru(s)": [2.06, 2.2], "C4–Ru(s)": [2.16], "C6–Ru(s)": [2.08, 2.34, 2.51], "C7–Ru(s)": [2.05, 2.34], "C8–Ru(s)": [2.18], "C10–Ru(s)": [2.35]}, "own_bonds_Å": {"O1–C2": 1.46, "C2–C4": 1.52, "C4–C6": 1.45, "C6–C7": 1.44, "C7–C8": 1.45, "C2–C10": 1.52, "C8–C10": 1.43}, "bader_charge_e": -1.29, "bader_charges_e": {"O1": -0.95, "C2": 0.46, "C4": -0.14, "C6": -0.28, "C7": -0.27, "C8": -0.1, "C10": -0.15}, "work_function_eV": {"clean": 4.87, "with_it": 4.65}, "d_band_centre_of_the_bonded_atoms_when_clean_eV": -1.44, "largest_move_of_a_slab_atom_Å": 0.17, "wavenumbers_cm-1": "135 179 226 267 298 350 402 426 476 506 535 576 653 783 796 831 861 873 925 957 983 1089 1119 1213 1230 1251 1292 1324 1349 2850 2991 3000 3052", "poses_and_their_eV_above_it_on_the_structures_mesh": [["O to 2 Ru; C to 1 Ru (×3); C to 3 Ru; C to 2 Ru", 0.0], ["O to 2 Ru; C to 1 Ru (×3); C to 3 Ru; C to 2 Ru", 0.06], ["O to 2 Ru; C to 1 Ru (×3); C to 2 Ru (×2)", 0.2], ["O to 2 Ru; C to 2 Ru (×3); H to 1 Ru; C to 1 Ru (×2)", 0.41]], "structure_Å": "O1 0.00 0.00 1.50; C2 1.26 0.66 1.84; H3 1.37 0.53 2.94; C4 2.42 0.00 1.11; H5 2.66 -1.01 1.46; C6 3.53 0.81 0.63; C7 3.48 2.25 0.67; C8 2.32 2.92 1.22; H9 2.38 3.96 1.53; C10 1.15 2.14 1.52; H11 0.36 2.65 2.08; Ru(s) -0.18 -1.52 -0.08; Ru(s) -0.64 1.04 -0.16; Ru(s) 1.79 -0.04 -0.95; Ru(s) 3.81 1.61 -1.55; Ru(s) 5.47 0.38 0.04; Ru(s) 5.21 3.13 0.03; Ru(s) 1.41 2.72 -0.75"}, "run_times": ["a search for a fragment's poses with the learned potential PET-MAD (91 atoms): 646 s on 16 vCPUs (AMD EPYC).", "relaxations with a learned potential, and not DFT (91 atoms): 26 s on one shared H100.", "rev-vdW-DF2 relaxation of a slab, 6 runs (80 to 91 atoms): 45 to 577 s each on 16 vCPUs (AMD EPYC, Intel Xeon).", "rev-vdW-DF2 single point on a slab, with a search for lower electronic states, 3 runs (80 to 91 atoms): 29 to 1,835 s each on 16 vCPUs (AMD EPYC, Intel Xeon).", "r²SCAN+rVV10 single point on a slab, with a search for lower electronic states, 2 runs (80 to 91 atoms): 156 to 506 s each on 16 vCPUs (AMD EPYC, Intel Xeon).", "optB88-vdW single point on a slab, with a search for lower electronic states, 2 runs (80 to 91 atoms): 54 s each on 16 vCPUs (AMD EPYC).", "RPBE single point on a slab, with a search for lower electronic states, 2 runs (80 to 91 atoms): 37 to 52 s each on 16 vCPUs (AMD EPYC).", "rev-vdW-DF2 force constants of an adsorbate by finite differences in the DFT code, 2 runs (91 atoms): 653 to 769 s each on 16 vCPUs (AMD EPYC)."]}